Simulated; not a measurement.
{"film": "amorphous In–Ga–Zn oxide (In:Ga:Zn = 2:1:2)", "defect": "one added H", "method": "Plane-wave PAW DFT in VASP 6.6.1, with the potentials In_d, Ga_d_GW, Zn, O and H, at 450 eV, in a periodic amorphous cell of about 72 metal atoms, made self-consistent at the one k-point (¼, ¼, ¼). Each run begins with a rough one in PBEsol, which in a charged cell gives a BRMIX warning, as it starts from neutral atoms. Every run is a single point at a structure that r²SCAN relaxed in our DFT code, in a cell that a learned potential had quenched. A defect's structure is a minimum from a search about one site. It needn't be the lowest there, nor its charge the stable one. The cell has one defect for about 100 O, and a uniform background cancels any charge. Its O are matched to the perfect film's by the least movement, which also names any vacant site, and a distance from the defect is from the nearest of that site and its H. r²SCAN and LAK are meta-GGAs, and HSE06 is a screened hybrid. A shift is a core electron's binding energy, as XPS sees it, less its element's mean in the perfect cell. An initial-state shift has no hole, and is that of the depth of r²SCAN's 1s level, for the metals too. A shift with the hole comes from the cost in total energy of taking an electron from one atom's O 1s, In 3d, Ga 2p or Zn 2p shell and out of the cell, while the valence electrons relax, without spin, and the atoms and the other core electrons are held. That cost less the 1s level's depth is set against its mean over eight O, or two atoms of that metal, drawn at random from the perfect cell, and the difference is added to the initial-state shift. A defect's cell is aligned with the perfect one on the levels of the half of the atoms that lie furthest from the defect. The atoms described are any hydroxyl's O, the nearest metal to any H on metal and, where electrons are trapped, the nearby metal or pair of metals whose spheres gain most s electrons in r²SCAN. Beside an H, those must also match the metals that hold the electrons in our DFT code. If that leaves no O or no metal, the most changed one is added, which is that within 4 Å whose 1s level the defect moves most, up or down. In, Ga and Zn count as bonded to O within 2.65, 2.35 and 2.5 Å, and to H within 2.45, 2.2 and 2.25, and H to O within 1.3.", "film's_making": "The film is modelled by 7 cubic, periodic and stoichiometric cells of 161 atoms, with no surface and no hydrogen of their own. A learned potential cooled each from a melt, at 10 K/ps from 1,900 to 700 K, at no pressure. 1 more of this film's cells was dropped for beginning to crystallise. r²SCAN relaxed the cells to zero pressure, though a cube keeps a shear stress of about 1 GPa, and aged them: it put a vacancy (neutral, and +2) or a proton at each O, or a hydride beside each metal atom, relaxed, undid that and relaxed again, and kept any form that was over 0.04 eV lower with no O–O or metal–metal bond. A wider search can still find lower ones. A sputtered or ALD film isn't made so, and its structure may differ.", "known_errors": "An initial-state shift can have the wrong sign beside a defect: in our first 450 or so defects, r²SCAN's hole added 0.4 to 1.0 eV at a hydroxyl, and took 0.3 to 1.0 eV from a metal with trapped electrons, 0.2 ± 0.1 from a hydride's metal and 0.1 ± 0.2 from an O beside a vacancy. Beside a charged defect that was alone, with no free carriers, the shifts would be roughly 0.2 eV higher for each positive charge and lower for each negative one, which can be 100% of them, and that isn't added. The few drawn atoms leave the zero of the shifts with a hole unsure by about 0.04 eV, or 8% of a shift of 0.5 eV. In five defects' cells, a cutoff of 600 eV or four k-points moved r²SCAN's shifts by at most 0.01 eV, or 2% of their mean size. Between gases, such shifts were within about 5% of those of PySCF with all electrons, though each metal had only two or three gases. No larger cell was tried, and no second code has repeated a film.", "lab_check": "Against hydroxyls' measured O 1s shifts in eight crystalline hydroxides and oxyhydroxides, r²SCAN's were 14% (0.16 eV) off on average, mostly too small, which passes our bar of 25%. LAK's and HSE06's were 12% off. In amorphous InGaZnO₄, ZnGa₂O₄ and ZnAl₂O₄, seven separations of O 1s from a metal's line, less the same in that metal's own oxide, were 92% (0.23 eV) off in r²SCAN, which misses that bar, though the sources themselves scatter by 0.1 to 0.3 eV. The shifts of metal–metal bonds in GaSe and InSe had the right sign and were 33% too small, but are too few for a test. No shift at a vacancy or a hydride was checked.", "series": "XPS shifts: added H atoms in amorphous In–Ga–Zn oxide (In:Ga:Zn = 2:1:2)", "cell": {"name": "cell 1, site 77", "atoms_with_no_defect": "In28 Ga14 Zn28 O91", "side_Å": 12.74, "film's_density_g/cm³": 6.03}, "charge": "+1", "hydrogen_is": "a hydroxyl", "atoms_within_4_Å_of_the_defect_or_described_below,_by_their_numbers_in_this_cell,_xyz_in_Å": "H 161: 0.00 0.00 0.00; O 127: -0.14 0.27 0.93; O 153: 0.94 0.03 -1.57; In 15: 0.42 2.44 0.51; Zn 60: -2.06 0.89 1.55; In 7: 0.74 -1.79 2.00; Ga 35: 2.62 0.60 -1.09; In 3: 0.83 -1.98 -2.20; O 139: -1.41 -1.95 -1.94; Zn 69: 0.14 1.35 -2.80; O 70: -1.04 -2.63 1.34; O 81: -0.35 2.79 -1.52; O 126: 2.36 2.18 -0.12; O 88: -1.62 2.64 0.90; In 22: -2.75 -0.27 -1.99; O 77: 2.11 -2.62 0.72; Zn 61: -1.20 -3.36 -0.45; O 98: 1.44 -0.35 3.34; O 112: -3.24 1.52 -1.01; O 97: -1.53 0.75 -3.52; O 90: 3.92 -0.20 -0.01; Zn 51: -2.63 -1.97 2.15; Ga 28: -2.21 3.08 -1.08", "atoms": [{"line": "O 1s of atom 127", "is": "a hydroxyl's O", "neighbours_(and_how_many_O_each_metal_has)": "Zn at 2.11 Å (4 O), In at 2.28 Å (5 O), In at 2.48 Å (5 O); H at 0.982 Å", "from_the_defect_Å": 0.98, "in_the_perfect_film": "Zn at 2.05 Å (4 O), In at 2.16 Å (5 O), In at 2.32 Å (5 O), In at 2.32 Å (5 O)", "moved_from_there_Å": 0.68, "initial-state_shift_in_r²SCAN_eV": 0.78, "of_which_the_change_from_the_perfect_film_eV": 0.93, "shift_with_the_hole_eV": {"r²SCAN": 1.18, "LAK": 1.34, "HSE06": 1.21}}, {"line": "In 3d of atom 15", "is": "the most changed metal within 4 Å", "neighbours": "O at 2.06, 2.08, 2.13, 2.20 and 2.28 Å; nearest metal Zn at 3.10 Å", "from_the_defect_Å": 2.53, "in_the_perfect_film": "O at 2.08, 2.13, 2.16, 2.19 and 2.22 Å; nearest metal Zn at 3.06 Å", "moved_from_there_Å": 0.15, "initial-state_shift_in_r²SCAN_eV": 0.4, "of_which_the_change_from_the_perfect_film_eV": 0.19, "shift_with_the_hole_eV": {"r²SCAN": 0.37, "LAK": 0.4, "HSE06": 0.42}}], "other_atoms_within_4_Å": {"columns": "the atom (and its neighbours), its distance from the defect in Å, its initial-state shift in r²SCAN, and the change in that from the perfect film, in eV", "rows": ["O 153 (InGaZn) 1.82 0.60 0.20", "Zn 60 (4 O) 2.73 -0.04 0.11", "In 7 (5 O) 2.78 0.11 0.04", "Ga 35 (4 O) 2.90 0.21 0.08", "In 3 (5 O) 3.08 0.00 0.03", "O 139 (In2Zn2) 3.09 0.65 0.06", "Zn 69 (4 O) 3.11 0.11 0.08", "O 70 (InZn2) 3.13 0.02 0.16", "O 81 (InGaZn2) 3.20 0.26 0.06", "O 126 (In2Ga2) 3.21 -0.02 0.08", "O 88 (In2GaZn) 3.23 0.12 0.17", "In 22 (5 O) 3.41 0.21 0.01", "O 77 (In3) 3.44 -0.29 0.01", "Zn 61 (4 O) 3.60 0.14 0.04", "O 98 (In2Zn, was In2Zn2) 3.66 -0.17 0.18", "O 112 (InGaZn) 3.72 -0.02 0.06", "O 97 (In2Zn) 3.91 0.08 0.08", "O 90 (In2GaZn) 3.92 0.39 0.01", "Zn 51 (4 O) 3.93 -0.09 0.07", "Ga 28 (5 O) 3.94 -0.17 0.08"]}, "initial-state_shifts_in_r²SCAN_of_the_cell's_90_O_other_than_a_hydroxyl's": {"mean_change_from_the_perfect_film_of_the_11_within_4_Å_eV": 0.1, "greatest_eV": {"here": 1.14, "at_the_same_sites_in_the_perfect_film": 1.14}, "number_over_+0.8_eV": {"here": 2, "at_the_same_sites_in_the_perfect_film": 1}}, "rough_addition_to_the_shifts_beside_the_defect_if_it_were_alone,_with_no_background_or_free_carriers,_as_a_point_charge_in_the_film's_calculated_static_permittivity_eV": 0.2, "mean_seconds_for_one_hole_on_16_vCPUs,_with_the_last_two_starting_from_r²SCAN's_orbitals": {"the start in PBEsol": 310, "r²SCAN": 466, "LAK": 628, "HSE06": 3018}, "run_times": ["r²SCAN ground state, with core levels and field gradients, in VASP, 2 runs (161 to 162 atoms): 555 to 557 s each on 16 vCPUs (Intel Xeon).", "single points with a core hole in r²SCAN, then LAK, then HSE06, in VASP, 2 runs (162 atoms): 3,867 to 4,979 s each on 16 vCPUs (AMD EPYC, Intel Xeon).", "LAK ground state, with core levels and field gradients, in VASP (162 atoms): 735 s on 16 vCPUs (AMD EPYC).", "HSE06 ground state, with core levels and field gradients, in VASP (162 atoms): 4,583 s on 16 vCPUs (AMD EPYC)."]}